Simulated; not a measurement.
{"formula": "Cr3Se2S2", "space_group": "C2/m", "property": "relaxed structure and formation energy", "method": {"name": "r²SCAN", "program": "dft", "known_error": "On magnetic metals in our tests, it missed measured formation enthalpies by 0.08 eV per atom and volumes by 2% on average. Its competing phases and elements may have used any of our builds. Put on one zero, their energies agreed within 0.13 meV per atom in nine of ten, but about one magnetic run in fifty ended in another state."}, "notes": ["A learned potential took the relaxation's first steps, and DFT finished it. No distortion of lower symmetry was looked for, except any that an order of spins or orbitals brings, so the crystal may be unstable against one.", "The hull is built from a list of measured and predicted phases of these elements, in the same method. Most of those were relaxed by a learned potential and then loosely by DFT, which in a few left the potential's cell as it was.", "In our tests the cohesive energies of 22 transition metals missed by 0.4 eV per atom on average, and a compound carries its elements' errors in proportion.", "The states at the Fermi level are averaged over about 0.1 eV.", "A label such as Cr1 counts that element's sites, in the structure's order.", "Without a U, r²SCAN can turn an insulating sulfide or selenide with moments into a metal, as r²SCAN did GaV₄S₈ in our tests, though most such metals had no gap in HSE06 either.", "r²SCAN can give a metal moments that are too large, or that the real one lacks, and can choose the wrong order.", "r²SCAN's large moments on Cr made several metals' volumes over 5% too large in our tests."], "values": {"formation_energy_eV_per_atom": -0.906, "energy_above_hull_meV_per_atom": 16, "cohesive_energy_eV_per_atom": 3.97, "band_gap_eV": 0.0, "states_at_fermi_level_per_eV_per_atom": 0.2, "unenhanced_sommerfeld_coefficient_mJ_per_K2_per_mol_of_atoms": 0.46, "density_g_per_cm3": 4.86, "volume_Å3_per_atom": 18.45, "magnetic_order": "ferromagnetic", "kind_of_order_is_decided_in_this_method": true, "net_moment_μB_per_formula_unit": 10.0, "dimensions_of_bonding": 3, "is_polar": false, "nearest_neighbours_Å": {"Cr–S": 2.47, "Cr–Se": 2.48}, "neighbours": {"Cr1": "4 S at 2.51 Å, 2 Se at 2.61 Å and 2 Cr at 3.05 Å [CrS₄Se₂ octahedron, angles 86 to 94°]", "Cr2": "3 S (1 at 2.47 and 2 at 2.53 Å), 3 Se (2 at 2.48 and 1 at 2.53 Å) and 1 Cr at 3.05 Å [CrS₃Se₃ octahedron, angles 85 to 97°]", "Se": "4 Cr (2 at 2.48, 1 at 2.53 and 1 at 2.61 Å)", "S": "5 Cr (1 at 2.47, 2 at 2.51 and 2 at 2.53 Å)"}, "lowest_mixture_of_other_formulas": [{"formula": "Cr3S4", "space_group": "C2/m", "share_of_atoms": 0.5, "formation_energy_eV_per_atom": -1.019, "structure_is_from": "the Materials Project"}, {"formula": "Cr3Se4", "space_group": "C2/m", "share_of_atoms": 0.5, "formation_energy_eV_per_atom": -0.826, "structure_is_from": "the Materials Project"}], "energy_above_that_mixture_meV_per_atom": 16}, "structure": {"cell": {"a": 12.873, "b": 3.54, "c": 6.263, "beta": 115.18}, "sites": [["Cr", "2a", 0, 0, 0], ["Cr", "4i", 0.2613, 0, 0.2671], ["Se", "4i", 0.1223, 0, 0.4565], ["S", "4i", 0.364, 0, 0.0121]], "relaxed_in": "r²SCAN", "before_relaxation": {"source": "a calculated one from the Open Quantum Materials Database", "space_group": "C2/m", "cell": {"a": 12.758, "b": 3.522, "c": 6.278, "beta": 115.42}, "sites": [["Cr", "2a", 0, 0, 0], ["Cr", "4i", 0.2614, 0, 0.2673], ["Se", "4i", 0.1202, 0, 0.4545], ["S", "4i", 0.3652, 0, 0.0137]]}}, "notes_on_the_results": {"notes": ["Through its 2 Se and 4 S, Cr1 shares faces with 2 Cr, edges with 2 Cr, and corners with 12 Cr (Cr–S/Se–Cr 126 to 136°). Through its 3 Se and 3 S, Cr2 shares a face with 1 Cr, edges with 6 Cr, and corners with 6 Cr (Cr–S/Se–Cr 126 to 136°).", "The formation energy is relative to antiferromagnetic bcc Cr, trigonal Se and orthorhombic S₈.", "Another structure of this formula, one from Alexandria in space group C2/m too but with its atoms arranged differently, lies 16 meV per atom below the crystal. That structure has a formation energy of −0.922 eV per atom and 18.9 Å³ per atom, and is listed with 7 atoms in its primitive cell. On its own mesh of k-points, that structure's gap is zero in r²SCAN (a full calculation may find another magnetic order, and a gap that differs by about 1 eV).", "It has no gap, as the valence and conduction bands overlap, by at least 0.62 eV."]}, "run_times": {"relaxation_and_ground_state": ["The learned potential PET-OMat, first guess at the structure, which DFT may not use (7 atoms): 10 s on 4 vCPUs (AMD EPYC).", "r²SCAN single point, 5 runs (7 atoms, spin-polarised): from 10 s (80 k-points) to 24 s (288 k-points, light settings) on 4 vCPUs, summing to 87 s.", "r²SCAN single point, 13 runs (spin-polarised): from 6 s to 37 s (both of those: 14 atoms, 144 k-points, light settings) on 16 vCPUs, summing to 2.5 min.", "r²SCAN relaxation, 4 runs (spin-polarised): from 15 s (7 atoms, 324 k-points, 7 steps) to 36 s (14 atoms, 180 k-points, 8 steps) on 16 vCPUs (AMD EPYC), summing to 92 s.", "r²SCAN single point with band energies, 4 runs (7 atoms, 768 k-points, spin-polarised): from 13 s (bands at 5 k-points) to 17 s (bands at 14 k-points) on 16 vCPUs (AMD EPYC), summing to 60 s.", "Together these used 87 vCPU-minutes."]}}